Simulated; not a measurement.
{"reaction": "SnH3I → SnH3 + I", "what": "Loss of I from trihydridoiodotin as a radical, in the gas", "about": "Each species is calculated as one uncharged molecule in vacuum, in its lowest form found, whatever its form in a real solid, liquid or vapour. Molecules are chosen to fill series, and some have never been made.", "series": ["Loss of I from MH3I as a radical, in the gas", "Loss of X from SnH3X as a radical, in the gas", "Loss of I from SnIZ3 as a radical, in the gas", "Loss of I from SnIₙH₄₋ₙ as a radical, in the gas"], "method": {"program": "Our DFT code, in Gaussian basis sets, with all electrons and scalar relativity (X2C).", "structures": "Shapes, conformers and spins were searched with the learned potential OrbMol-v2. The lowest few of each spin were then relaxed in PBE0-D3(BJ), which also gave the harmonic vibrations. That used x2c-TZVPPall on C and H, and the energies' basis on other atoms.", "energies": "Single points on those structures, each with a search for lower electronic states, in x2c-TZVPPall (quadruple zeta from K on) with added diffuse functions, and with no counterpoise correction. Open shells are unrestricted, and so is a singlet where that lowers it. Each species has the spin that is lowest in ωB97M-V, which is the main method. ωB97M(2) is a double hybrid.", "CCSD(T)": "On restricted Hartree–Fock orbitals, in x2c-TZVPPall, plus MP2's change on going to x2c-QZVPPall with added diffuse functions. Hf to Hg instead have cc-pwCVTZ-PP and cc-pwCVQZ-PP, with core potentials. The valence is correlated, with any shells just under it, and the rest is frozen. It isn't extrapolated to a complete basis.", "ωB97M-V in PySCF": "A repeat in a second code, PySCF, on the same structures, in def2-TZVPPD, which has core potentials beyond Kr and otherwise no relativity.", "thermal_terms": "An ideal gas at 1 bar, of rigid rotors with PBE0-D3(BJ)'s unscaled harmonic vibrations. The entropy of modes under about 100 cm⁻¹ is damped by Grimme's formula. Only one conformer counts, so entropies and free energies of floppy molecules are rough. All the methods share these terms, and the spin–orbit shift.", "charges_and_bond_orders": "Intrinsic charges and spin populations come from our DFT code's own form of intrinsic atomic orbitals, and bond orders are Wiberg–Mayer indices in similar orbitals.", "spin_orbit_coupling": "Its shift is that of self-consistent two-component PBE0, in a triple-zeta basis with spin–orbit core potentials on heavy atoms. A light degenerate radical has its first-order lowering instead, and a free F, Cl or Br atom has its hydride's shift plus that lowering (an atom's from our DFT code's built-in PBE atom)."}, "check_against_measurements": "On 36 measured main-group bond enthalpies (nearly all to H, halogens or alkyls, and none of them to Ga or In), ωB97M-V is off by a mean of 10 kJ/mol (3.1%), and passes the marks that were set beforehand. Its changes between like molecules are 18% off, and 40 of the 40 clear ones have the right sign. The other methods' mean errors are PBE0-D3(BJ) 4.7% on 39, r²SCAN-D4 5.4% on 39, ωB97M(2) 3.3%, CCSD(T) 3.3% on 38. Cases that the two ωB97M functionals were probably fitted to don't count for those.", "check_of_the_search": "Of 139 random reactions that were searched again, with 2.5 times the effort and other random starts, 0 of 263 species and 2 of 32 saddles came out over 4 kJ/mol lower. The largest fall in a barrier was 41 kJ/mol (13%). The reaction enthalpies moved by a mean of 0.1 kJ/mol (0.04%). That leaves out 1 whose repeat hadn't ended.", "products_less_reactants": {"enthalpy_at_298_K_kJ_per_mol": {"ωB97M-V": 259.9, "PBE0-D3(BJ)": 269.9, "r²SCAN-D4": 263.2, "ωB97M(2)": 273.3, "CCSD(T)": 269.0, "ωB97M-V in PySCF": 257.7}, "agreement": "The 6 values agree on its sign. They span 16 kJ/mol, or 6% of ωB97M-V's.", "its_parts_kJ_per_mol": {"ωB97M-V electronic energy": 296.1, "spin–orbit shift": -31.5, "PBE0-D3(BJ) zero-point energy": -8.2, "heating to 298 K": 3.4}, "PBE0-D3(BJ)_entropy_at_298_K_J_per_mol_K": 125, "ωB97M-V_Gibbs_energy_at_1_bar_kJ_per_mol": {"298 K": 223, "500 K": 197, "700 K": 172}, "D3(BJ)_dispersion's_part_of_PBE0's_value_kJ_per_mol": 5.6}, "the_broken_bond_in_PBE0-D3(BJ)": {"ligand": "I", "distances_Å": {"Sn–I": 2.686}, "bond_order": 0.95, "relaxed_force_constant_N_per_m": 155, "ligand's_intrinsic_charge_e": -0.25, "ligand's_Bader_charge_e": -0.44, "electronic_energy_to_part_the_unrelaxed_fragments_kJ_per_mol": 306, "their_relaxation_afterwards_kJ_per_mol": {"the rest": -1, "the ligand": 0}}, "ceilings_on_the_rate": {"method": "A rough ceiling, as no path was searched: the equilibrium constant, times the rate at which the two products would rejoin if every collision of hard spheres 5 Å across did so, and at most kT/h. A barrier to rejoining, a change of spin or the need to line up makes the real rate lower, perhaps by powers of ten. It's the forward rate alone, in the high-pressure limit, so a small molecule at a reactor's pressure can be far slower, and a surface far faster. The rates aren't checked against measurements, and an error of 10 kJ/mol changes one 8-fold at 300 °C. The methods share their entropies, whose error can be tenfold too, and isn't in the spread.", "200 °C": {"log10_of_the_rate_per_s": {"ωB97M-V": -12.5, "PBE0-D3(BJ)": -13.6, "r²SCAN-D4": -12.8, "ωB97M(2)": -14.0, "CCSD(T)": -13.5}, "spread_across_methods_in_powers_of_ten": 1.5, "in_ωB97M-V": {"set_by": "the products' parting", "ΔH_kJ_per_mol": 260, "log10_of_the_prefactor_of_exp(−ΔH/RT)_per_s": 16.2}}, "300 °C": {"log10_of_the_rate_per_s": {"ωB97M-V": -7.5, "PBE0-D3(BJ)": -8.4, "r²SCAN-D4": -7.8, "ωB97M(2)": -8.7, "CCSD(T)": -8.3}, "spread_across_methods_in_powers_of_ten": 1.2, "in_ωB97M-V": {"set_by": "the products' parting", "ΔH_kJ_per_mol": 260, "log10_of_the_prefactor_of_exp(−ΔH/RT)_per_s": 16.2}}, "400 °C": {"log10_of_the_rate_per_s": {"ωB97M-V": -4.0, "PBE0-D3(BJ)": -4.8, "r²SCAN-D4": -4.3, "ωB97M(2)": -5.1, "CCSD(T)": -4.7}, "spread_across_methods_in_powers_of_ten": 1.0, "in_ωB97M-V": {"set_by": "the products' parting", "ΔH_kJ_per_mol": 260, "log10_of_the_prefactor_of_exp(−ΔH/RT)_per_s": 16.1}}}, "species": [{"species": "SnH3I", "name": "trihydridoiodotin", "formula": "H3ISn", "spin": "singlet", "starts_relaxed": {"by the learned potential": 16, "by DFT, until clearly higher": 3}, "in_PBE0-D3(BJ)": {"bonds_to_the_centre": [{"ligand": "H", "count": 3, "distances_Å": {"Sn–H": 1.702}, "bond_order": 0.93, "relaxed_force_constant_N_per_m": 225, "ligand's_intrinsic_charge_e": -0.13}, {"ligand": "I", "count": 1, "distances_Å": {"Sn–I": 2.686}, "bond_order": 0.95, "relaxed_force_constant_N_per_m": 155, "ligand's_intrinsic_charge_e": -0.25}], "angles_degrees": {"H–Sn–H": [112], "H–Sn–I": [107]}, "centre's_charge_e": {"intrinsic": 0.63, "Bader": 1.4}, "dipole_moment_D": 1.97, "highest_filled_level_eV": -7.55, "orbital_gap_eV": 6.14, "zero_point_energy_kJ_per_mol": 54.3, "entropy_at_298_K_J_per_mol_K": 296, "strongest_harmonic_infrared_bands_[cm⁻¹,km/mol]": [[451, 21], [678, 284], [705, 113], [1957, 75], [1965, 250]], "atoms_Å": "Sn 0.000 0.000 0.000; H -0.194 -1.163 -1.228; H -1.472 0.766 0.381; H 0.753 -0.656 1.379; I 1.643 1.893 -0.965"}}, {"species": "SnH3", "name": "tin trihydride", "formula": "H3Sn", "spin": "doublet", "⟨S²⟩_in_ωB97M-V": 0.751, "starts_relaxed": {"by the learned potential": 16, "by DFT, until clearly higher": 3}, "in_PBE0-D3(BJ)": {"bonds_to_the_centre": [{"ligand": "H", "count": 3, "distances_Å": {"Sn–H": 1.716}, "bond_order": 0.96, "relaxed_force_constant_N_per_m": 209, "ligand's_intrinsic_charge_e": -0.13}], "angles_degrees": {"H–Sn–H": [110]}, "centre's_charge_e": {"intrinsic": 0.38, "Bader": 1.01}, "centre's_intrinsic_spin_population": 0.93, "dipole_moment_D": 0.27, "highest_filled_level_eV": -6.13, "orbital_gap_eV": 3.09, "zero_point_energy_kJ_per_mol": 46.1, "entropy_at_298_K_J_per_mol_K": 240, "strongest_harmonic_infrared_bands_[cm⁻¹,km/mol]": [[632, 93], [697, 132], [1870, 29], [1907, 440]], "atoms_Å": "Sn 0.000 0.000 0.000; H 1.246 -0.914 -0.747; H 0.474 1.646 0.113; H -0.314 -0.622 1.568"}}, {"species": "I", "name": "iodine atom", "formula": "I", "smiles": "[I]", "spin": "doublet", "⟨S²⟩_in_ωB97M-V": 0.753}], "run_times": ["search over shapes, conformers and spins, with the learned potential OrbMol-v2, 2 runs (4 to 5 atoms): 18 to 21 s each on 4 vCPUs (AMD EPYC).", "PBE0-D3(BJ) relaxations and vibrations, in our DFT code, 3 runs (1 to 5 atoms): 6 to 204 s each on 4 vCPUs (AMD EPYC).", "single points in four functionals, with PBE0's charges and bond orders, in our DFT code, 3 runs (1 to 5 atoms): 7 to 58 s each on 4 vCPUs (AMD EPYC).", "PBE0 single points without and with spin–orbit coupling, in our DFT code, 3 runs (1 to 5 atoms): 4 to 8 s each on 4 vCPUs (AMD EPYC).", "CCSD(T) in a triple-zeta basis, and MP2 in a quadruple-zeta one, in our DFT code (5 atoms): 23 s on 8 vCPUs (AMD EPYC).", "CCSD(T) in a triple-zeta basis, and MP2 in a quadruple-zeta one, in our DFT code, 2 runs (1 to 4 atoms): 5 to 10 s each on 4 vCPUs (AMD EPYC).", "PBE0-D3(BJ) single points of the two unrelaxed fragments, in our DFT code (4 atoms): 7 s on 4 vCPUs (AMD EPYC)."]}